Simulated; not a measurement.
{"formula": "C12H9InO6", "space_group": "Pmc2_1", "property": "Bader charges", "method": {"name": "r²SCAN+rVV10, with Bader's analysis of the density", "program": "our DFT code", "known_error": "In our tests on over 100 crystals, our DFT code's and VASP's mean charges of an element differed by 0.01 e in the median, and by about 0.3 e at most, in perchlorates, where our DFT code's match a calculation with all the electrons."}, "notes": ["Sites are numbered by element in the order of the structure's list, and are given only where an element's atoms differ by 0.05 e or more.", "A Bader charge is not an oxidation state: in a salt it's usually smaller, and in an alloy it also counts how the atoms share the space.", "Our own script averages the atoms' charges, and gives any maximum of the density on a bond between two like atoms of a non-metal or metalloid to those atoms.", "The remaining notes are on the crystal's structure and ground state.", "The gap in r²SCAN+rVV10 is typically 20 to 30% too narrow, by our tests."], "caution": "The crystal's structure or ground state is in some doubt; see the notes after the results.", "values": {"mean_charges_e": {"In": 2.05, "H": 0.26, "C": 0.26, "O": -1.26}, "charges_of_unlike_sites_e": {"H1": 0.61, "H2": 0.65, "H3": 0.08, "H4": 0.09, "H5": 0.06, "C1": -0.01, "C2": -0.03, "C3": 1.66, "C4": 0.0, "C5": -0.02, "C6": -0.03, "C7": -0.03}, "mean_basin_volumes_Å3": {"In": 11.7, "H": 4.8, "C": 9.6, "O": 15.8}}, "structure": {"cell": {"a": 12.344, "b": 6.898, "c": 6.262}, "sites": [["In", "2a", 0, 0.1541, -0.0048], ["H", "2a", 0, 0.2246, 0.4117], ["H", "4c", 0.0619, 0.461, 0.6204], ["H", "4c", 0.2279, 0.3156, 0.4267], ["H", "4c", 0.3978, 0.1286, 0.9865], ["H", "4c", 0.4006, 0.3761, 0.2403], ["C", "2b", 0.5, 0.2146, 0.7207], ["C", "2b", 0.5, 0.2879, 0.5066], ["C", "4c", 0.1984, 0.205, 0.831], ["C", "4c", 0.3038, 0.2249, 0.721], ["C", "4c", 0.3043, 0.2922, 0.5075], ["C", "4c", 0.3997, 0.1832, 0.824], ["C", "4c", 0.4002, 0.323, 0.4033], ["O", "2a", 0, 0.1084, 0.3265], ["O", "2a", 0, 0.4713, 0.0546], ["O", "4c", 0.1127, 0.2535, 0.7286], ["O", "4c", 0.1896, 0.1451, 0.0199]], "relaxed_in": "r²SCAN+rVV10", "starting_structure": "a measured one from the Crystallography Open Database"}, "ground_state": {"method": "r²SCAN+rVV10", "program": "our DFT code", "energy_above_hull_meV_per_atom": 156, "magnetic_order": "none"}, "notes_on_the_results": {"notes": ["The remaining notes are on the crystal's structure and ground state.", "The crystal's relaxation moved far from the starting structure.", "Its cell's b ends 7% shorter than in the measured structure from which it began. The calculation leaves out thermal and zero-point expansion."]}, "run_times": {"this_property": ["Our DFT code, r²SCAN+rVV10 single point with Bader charges (56 atoms, 72 k-points): 41 s on 16 vCPUs (AMD EPYC)."]}}